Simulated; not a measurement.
{"formula": "Hf3Zr3CoGa2", "space_group": "P-62m", "property": "Bader charges", "method": {"name": "r²SCAN, with Bader's analysis of the density", "program": "our DFT code", "known_error": "In our tests on over 100 crystals, our DFT code's and VASP's mean charges of an element differed by 0.01 e in the median, and by about 0.3 e at most, in perchlorates, where our DFT code's match a calculation with all the electrons."}, "notes": ["A Bader charge is not an oxidation state: in a salt it's usually smaller, and in an alloy it also counts how the atoms share the space.", "Our own script averages the atoms' charges, and gives any maximum of the density on a bond between two like atoms of a non-metal or metalloid to those atoms.", "Electrons between the atoms, as in an electride, count as an atom's unless the density has a maximum there.", "The values leave out spin–orbit coupling.", "The remaining notes are on the crystal's structure and ground state.", "r²SCAN puts the magnetic metals Cr, Fe and Co too low in energy beside many of their compounds, so one that has been made can seem unstable, most of all where that element is among its competing phases."], "caution": "The crystal's structure or ground state is in some doubt; see the notes after the results.", "structure": {"cell": {"a": 7.762, "c": 3.366}, "sites": [["Hf", "3f", 0.2456, 0, 0], ["Zr", "3g", 0.5963, 0, 0.5], ["Co", "1b", 0, 0, 0.5], ["Ga", "2c", "1/3", "2/3", 0]], "relaxed_in": "r²SCAN", "starting_structure": "a calculated one from the Open Quantum Materials Database"}, "values": {"mean_charges_e": {"Hf": 0.85, "Zr": 1.0, "Co": -2.23, "Ga": -1.66}, "mean_basin_volumes_Å3": {"Hf": 18.0, "Zr": 17.6, "Co": 20.6, "Ga": 24.1}}, "ground_state": {"method": "r²SCAN", "program": "our DFT code", "energy_above_hull_meV_per_atom": 13, "magnetic_order": "ferromagnetic", "kind_of_order_is_decided_in_this_method": false}, "notes_on_the_results": {"notes": ["The remaining notes are on the crystal's structure and ground state.", "The magnetic order is undecided, since the lowest states are too close to rank with confidence. DFT often gives a metal weak moments that the real one lacks, so this one's may not be real."]}, "run_times": {"this_property": ["Our DFT code, r²SCAN single point with Bader charges (9 atoms, 735 k-points, spin-polarised): 3.1 min on 4 vCPUs (AMD EPYC)."]}}